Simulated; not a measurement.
{"formula": "Ag2V3TeS6", "space_group": "Pm", "property": "a calculation that gave no result", "of": {"calculation": "a slab", "settings": {"faces": 3, "most_electrons": 2100, "hybrid_electrons": 1200, "states": true, "thickness": 12, "hybrid": false}, "face": "(1 0 0)", "cut": "1 of 2"}, "method": {"name": "a slab, for the crystal as relaxed in r²SCAN", "program": "dft"}, "notes": ["The remaining notes are on the crystal's structure and ground state.", "The crystal's structure is within 0.1 Å of space group Amm2."], "caution": "The crystal's structure or ground state is in some doubt; see the notes after the results.", "structure": {"cell": {"a": 5.583, "b": 8.03, "c": 5.586, "beta": 119.97}, "sites": [["Ag", "1a", 0, 0, 0], ["Ag", "1a", 0.3302, 0, 0.6595], ["V", "1b", 0.0125, 0.5, 0.3503], ["V", "1b", 0.3318, 0.5, 0.0039], ["V", "1b", 0.677, 0.5, 0.6962], ["Te", "1a", 0.6735, 0, 0.351], ["S", "2c", 0.0071, 0.3175, 0.0165], ["S", "2c", 0.3413, 0.317, 0.6826], ["S", "2c", 0.6728, 0.3282, 0.3515]], "relaxed_in": "r²SCAN", "starting_structure": "a measured one from the Crystallography Open Database"}, "ground_state": {"method": "r²SCAN", "program": "dft", "energy_above_hull_meV_per_atom": 0, "magnetic_order": "antiferromagnetic"}, "notes_on_the_results": {"notes": ["The slab of (1 0 0) gave no values. A run needed more time or memory than it was given.", "The remaining notes are on the crystal's structure and ground state.", "The crystal's relaxation began in space group P-62m with 12 atoms in the primitive cell, and didn't keep that symmetry.", "DFT often gives a metal weak moments that the real one lacks, so this one's may not be real.", "Against the structure on which the magnetic orders were first compared, the lowest one's relaxation strains the crystal by up to 1.1% and shifts atoms by up to 0.10 Å.", "The ground state's bands, in r²SCAN, touch or overlap only slightly, and that functional can close a real gap."]}, "run_times": {"this_calculation": ["The learned potential PET-OMat, first guess at the structure, which DFT may not use (24 atoms): 8 s on 4 vCPUs (Intel Xeon).", "The learned potential PET-OMat, screening and relaxations of candidate slabs, 3 runs (at most 96 atoms): from 64 s (1 face) to 6.3 min (16 faces) on 16 vCPUs, summing to 8.8 min.", "r²SCAN relaxation in a fixed cell, with its SCF unconverged, 2 runs (96 atoms, 16 k-points, spin-polarised, cell with vacuum): 88 min and 4.2 h (2 steps) on 32 vCPUs (AMD EPYC).", "r²SCAN relaxation in a fixed cell, with its SCF unconverged, 4 runs (72 atoms, 20 k-points, spin-polarised, cell with vacuum): 61 min to 2.1 h each on 16 vCPUs (AMD EPYC), summing to 6.3 h.", "r²SCAN relaxation in a fixed cell, out of memory, 3 runs (spin-polarised, cell with vacuum): from 4 s (72 atoms, 20 k-points) to 6 s (96 atoms, 16 k-points) on 32 vCPUs (AMD EPYC), summing to 15 s.", "r²SCAN relaxation in a fixed cell (72 atoms, 20 k-points, spin-polarised, cell with vacuum, 7 steps): 2.4 h on 16 vCPUs (AMD EPYC).", "r²SCAN single point, 2 runs (spin-polarised): 2.9 min (24 atoms, 490 k-points) and 8.7 min (72 atoms, 35 k-points, cell with vacuum) on 16 vCPUs (AMD EPYC).", "Together these used 328 vCPU-hours."]}}